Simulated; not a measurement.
{"material": "amorphous Hf₇₇Si₁₅Zr₈ oxynitride with 42% N", "nominal_atomic_percent": {"Hf": 29.02, "N": 26.17, "O": 36.14, "Si": 5.65, "Zr": 3.02}, "how_its_cells_were_made": "The learned potential PET-MAD-S 1.6 cooled 6 melts of about 100 atoms (starting temperature 4200 to 4500 K) at 93 to 99 K/ps, with its pressure corrected to DFT's, to 45% of their starting temperature, and then to 300 K in a few ps. VASP, in r²SCAN+rVV10 without spin, then relaxed each glass's atoms and volume at 0 K. Springs kept the hot anions from pairing. So fast a quench leaves more disorder than a real glass has, and the composition may really crystallise or unmix.", "cell": "Number 6 of 6. One cell's values scatter about the glass's.", "atoms_in_the_cell": {"Hf": 29, "N": 26, "O": 37, "Si": 6, "Zr": 3}, "structure": {"method": "A learned potential's quench, last relaxed in r²SCAN+rVV10 by our DFT code.", "cubic_cell_side_angstrom": 10.821, "positions_angstrom": {"Hf": [[7.3, 5.74, 5.61], [7.86, 8.28, 8.14], [2.38, 7.67, 8.09], [2.59, 10.11, 5.78], [3.43, 9.4, 2.08], [4.96, 4.63, 3.62], [5.71, 9.7, 10.35], [10.52, 6.14, 9.8], [8.67, 8.5, 4.38], [1.66, 3.39, 10.19], [10.79, 9.23, 7.43], [0.95, 0.96, 1.11], [2.07, 4.56, 5.75], [6.32, 8.25, 2.17], [10.04, 4.59, 4.67], [4.91, 5.99, 7.33], [5.94, 0.95, 2.79], [4.8, 3.46, 9.29], [4.18, 2.28, 6.5], [9.69, 3.29, 7.66], [5.86, 10.37, 5.87], [9.18, 0.98, 2.99], [0.51, 1.65, 5.22], [3.67, 6.37, 0.14], [9.09, 6.44, 2.08], [7.13, 1.07, 8.36], [9.06, 9.21, 0.31], [7.26, 6.11, 10.45], [7.62, 2.44, 5.43]], "N": [[6.64, 9.97, 7.92], [1.5, 8.28, 6.15], [5.37, 4.05, 7.51], [7.5, 0.67, 4.2], [3.13, 2.59, 8.26], [5.68, 10.16, 1.56], [5.22, 6.16, 5.13], [2.24, 9.61, 3.84], [8.49, 2.46, 9.87], [8.93, 5.06, 0.39], [8.67, 6.39, 4.25], [10.67, 4.08, 9.32], [8.47, 8.54, 2.28], [0.38, 3.38, 6.37], [3.77, 3.68, 4.9], [1.53, 1.3, 10.06], [8.58, 4.27, 6.29], [1.04, 9.57, 1.5], [7.3, 8.24, 10.35], [2.46, 1.44, 5.29], [9.64, 0.34, 0.96], [4.55, 8.09, 3.2], [10.36, 7.5, 0.59], [6.18, 1.57, 6.56], [6.78, 6.81, 7.31], [6.67, 8.62, 4.68]], "O": [[2.27, 6.15, 4.23], [10.54, 5.25, 2.78], [5.56, 5.16, 10.28], [8.78, 1.6, 7.08], [2.81, 5.93, 7.02], [3.0, 0.62, 1.93], [4.89, 2.67, 2.68], [7.01, 6.33, 1.68], [6.75, 3.98, 4.38], [2.27, 7.28, 1.71], [4.17, 7.13, 8.9], [3.76, 10.07, 10.34], [8.73, 6.48, 9.01], [3.22, 4.63, 9.89], [1.24, 5.31, 0.38], [9.15, 8.64, 6.45], [4.34, 8.75, 5.92], [4.87, 7.93, 0.58], [0.59, 1.28, 3.15], [7.51, 0.07, 10.35], [10.1, 10.12, 3.84], [1.25, 3.7, 3.97], [2.04, 9.71, 8.1], [9.46, 2.57, 4.24], [7.63, 1.76, 1.68], [0.41, 7.28, 8.3], [10.57, 2.81, 0.81], [4.71, 0.37, 4.29], [0.2, 7.87, 3.73], [2.03, 7.71, 10.2], [4.05, 0.21, 6.99], [3.86, 5.26, 1.96], [0.45, 0.02, 6.33], [0.34, 5.94, 5.63], [5.39, 1.47, 9.44], [2.18, 3.08, 1.51], [9.63, 9.35, 9.08]], "Si": [[5.1, 7.82, 4.74], [0.7, 9.42, 3.23], [8.36, 1.27, 0.27], [9.57, 3.6, 10.63], [1.14, 8.02, 0.76], [1.18, 7.18, 4.92]], "Zr": [[3.05, 0.52, 8.98], [2.94, 2.08, 3.33], [1.74, 5.02, 2.32]]}}, "density": {"method": "The volume that VASP's r²SCAN+rVV10 gave after the learned potential's quench.", "known_error": "It was 4% from the measured density (root mean square) in 45 oxide glasses and dense films.", "g_per_cm3": 8.62}, "thermal_conductivity": {"method": "Calculated by the harmonic theory of Allen and Feldman, in r²SCAN+rVV10 without spin, by our plane-wave PAW DFT code. That relaxed the cell's atoms again at its volume, to 0.003 eV/Å, and found its force constants by perturbation theory, at 500 eV and Γ. They were interpolated to 4×4×4 wavevectors, with the long-ranged forces of the Born charges. A mode's diffusivity sums its couplings to the others by the heat flux, and we gave that sum's delta function a Gaussian's standard deviation of 1.2 meV, which is four spacings of the lower half of the modes. The modes have Bose–Einstein statistics, and the structure is frozen at every temperature. Anharmonicity, the long free paths of sound waves, any electrons' heat and a film's interfaces are left out.", "known_error": "It usually reads low, and it failed its check on films. For about 55 bulk oxide glasses at room temperature, it gave a median 0.8 of the measured value, and 0.65 to 1.1 for eight in ten. About a quarter of those were measured as diffusivities, which we multiplied by our own heat capacities. For 19 oxide and nitride films the median was 0.8 too, but that range was 0.5 to 1.6, and it predicted the changes between one laboratory's films no better than assuming none. In–Zn and In–Ga–Zn oxides read 0.45 to 0.75, and no oxide of Hf or Zr could be checked. Other temperatures are nearly unchecked, and the cold values can be much lower still, as Si₃N₄'s was at 100 K.", "at_300_k_w_per_m_k": 0.748, "along_x_y_and_z_at_300_k_w_per_m_k": [0.776, 0.743, 0.727], "by_temperature_w_per_m_k": {"100 K": 0.369, "150 K": 0.504, "200 K": 0.61, "250 K": 0.69, "300 K": 0.748, "400 K": 0.824, "500 K": 0.867, "600 K": 0.893}}, "dielectric_response": {"method": "Perturbation theory in r²SCAN+rVV10 by our DFT code, on a shifted 2×2×2 mesh, with the ions' part from the harmonic modes at Γ. One soft mode can dominate that part in a cell.", "known_error": "These weren't themselves checked against measurements. In 356 oxide cells both constants were a median 2% above those of a method in VASP, whose static constant erred by about 25% against measured oxides. That one was 1.6 to 1.8 times too high for five of nine films with much La or Zr, and only 0.4 to 0.6 of the four highest measured constants, those of Nb₂O₅, SrTa₂O₆, LaLuO₃ and a bismuth borate.", "electronic_dielectric_constant": 5.3, "static_dielectric_constant": 22.7, "mean_born_charges_e": {"Hf": 4.77, "N": -3.07, "O": -2.56, "Si": 3.44, "Zr": 5.13}}, "run_times": ["r²SCAN+rVV10 relaxation, perturbation theory with a field and Allen–Feldman sums in our DFT code (101 atoms): 752 s on 16 vCPUs (AMD EPYC)."]}